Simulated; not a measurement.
{"formula": "Li2MnNpO6", "space_group": "P1", "property": "electric field gradients and quadrupole couplings", "method": {"name": "r²SCAN+U (U = 1.7 eV on Mn and 1 eV on Np)", "program": "dft", "known_error": "In our tests on 74 crystals, none a known magnet or with a U, 83 quadrupole couplings lay typically 10% from the measured ones, but small ones can be far off, and in four salts with nearly degenerate d orbitals Fe's Mössbauer splittings were mostly 1.6 to 3 times too large."}, "notes": ["The gradients are for atoms at rest. Vzz is the tensor's principal value of largest size. A coupling is the size of eQVzz/h, for the isotope's tabulated quadrupole moment Q (Stone, IAEA, INDC(NDS)-0833, 2021). A site's number counts its element's sites in the structure's order.", "Spin–orbit coupling is left out, which can move the gradients at and beside Np. In our tests it moved some heavy elements' by next to nothing, and Bi's in Bi₂Se₃ by over half.", "The gradients are those of the magnetic state, whose order, uneven filling of the orbitals or slight distortion can give a site a gradient or an asymmetry that the structure's symmetry forbids. Where it makes a site's atoms differ, the largest is given. An NQR line leaves out the hyperfine field of that order, which would split it.", "The remaining notes are on the crystal's structure and ground state.", "In our tests on oxides, the gap in r²SCAN with a U missed measured ones by 0.5 eV on average, and was about as often too wide as too narrow.", "With spin–orbit coupling a gap in r²SCAN+U is usually too narrow, so it needn't be nearer the real one than the gap without.", "r²SCAN+U can choose the wrong magnetic order, or give one to a crystal that really has none."], "caution": "The crystal's structure or ground state is in some doubt; see the notes after the results.", "values": {"sites": {"Li1": {"Vzz_1e21_V_per_m2": 0.154, "asymmetry": 0.61, "isotope": "7Li", "quadrupole_coupling_size_MHz": 0.149, "highest_NQR_line_MHz": 0.079}, "Li2": {"Vzz_1e21_V_per_m2": -0.094, "asymmetry": 0.71, "isotope": "7Li", "quadrupole_coupling_size_MHz": 0.091, "highest_NQR_line_MHz": 0.049}, "Mn": {"Vzz_1e21_V_per_m2": 2.87, "asymmetry": 0.01, "Vzz_axis": "at 85° to its shortest bond (to O)", "isotope": "55Mn", "quadrupole_coupling_size_MHz": 22.9, "highest_NQR_line_MHz": 6.87}, "Np": {"Vzz_1e21_V_per_m2": null}, "O1": {"Vzz_1e21_V_per_m2": 5.56, "asymmetry": 0.05, "isotope": "17O", "quadrupole_coupling_size_MHz": 3.44, "highest_NQR_line_MHz": 1.03}, "O2": {"Vzz_1e21_V_per_m2": 5.55, "asymmetry": 0.49, "isotope": "17O", "quadrupole_coupling_size_MHz": 3.43, "highest_NQR_line_MHz": 0.987}, "O3": {"Vzz_1e21_V_per_m2": 5.64, "asymmetry": 0.48, "isotope": "17O", "quadrupole_coupling_size_MHz": 3.49, "highest_NQR_line_MHz": 1.0}, "O4": {"Vzz_1e21_V_per_m2": 5.43, "asymmetry": 0.13, "isotope": "17O", "quadrupole_coupling_size_MHz": 3.36, "highest_NQR_line_MHz": 1.01}, "O5": {"Vzz_1e21_V_per_m2": 4.91, "asymmetry": 0.25, "isotope": "17O", "quadrupole_coupling_size_MHz": 3.04, "highest_NQR_line_MHz": 0.902}, "O6": {"Vzz_1e21_V_per_m2": 5.04, "asymmetry": 0.16, "isotope": "17O", "quadrupole_coupling_size_MHz": 3.12, "highest_NQR_line_MHz": 0.93}}}, "structure": {"cell": {"a": 5.122, "b": 5.16, "c": 5.461, "alpha": 61.96, "beta": 89.32, "gamma": 62.82}, "sites": [["Li", "1a", 0, 0, 0], ["Li", "1a", 0.4229, 0.0409, 0.479], ["Mn", "1a", 0.2423, 0.4514, 0.8489], ["Np", "1a", 0.7415, 0.4521, 0.351], ["O", "1a", 0.0323, 0.2879, 0.1205], ["O", "1a", 0.1235, 0.3019, 0.634], ["O", "1a", 0.361, 0.5626, 0.0995], ["O", "1a", 0.4828, 0.5877, 0.608], ["O", "1a", 0.6639, 0.9047, 0.1327], ["O", "1a", 0.8216, 0.9996, 0.5919]], "relaxed_in": "r²SCAN+U (U = 1.7 eV on Mn and 1 eV on Np)", "starting_structure": "a calculated one from the Alexandria database"}, "ground_state": {"method": "r²SCAN+U", "program": "dft", "energy_above_hull_meV_per_atom": 141, "magnetic_order": "ferromagnetic"}, "notes_on_the_results": {"notes": ["In 10²¹ V/m², Vzz comes out as +64.6 (asymmetry 0.06) at Np. That isn't given as a value, since the f shell may be partly filled, and this calculation can't be relied on for which of its orbitals are filled.", "By Löwdin's projections, Mn's d orbitals hold 5.01 electrons, and dxy + dx²−y² − (dxz + dyz)/2 − dz² is −0.32, with z along the axis of Vzz. These counts move charge from anions to cations, so they compare only between sites with like neighbours, and to about 0.03 electron. A positive imbalance makes Vzz more positive, but uneven p orbitals, which aren't counted, often outweigh it.", "The remaining notes are on the crystal's structure and ground state.", "The electrons with a U may settle in several states, and this is the lowest that a search found in this cell."]}, "run_times": {"this_property": ["r²SCAN+U single point with electric field gradients (10 atoms, 384 k-points, spin-polarised): 52 s on 16 vCPUs (Intel Xeon).", "r²SCAN+U single point (10 atoms, 384 k-points, spin-polarised): 82 s on 16 vCPUs (Intel Xeon).", "Together these used 36 vCPU-minutes."]}}